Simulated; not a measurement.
{"formula": "PtGeSe", "space_group": "Pca2_1", "property": "point defect", "of": {"defect": "Br on Se's site"}, "method": {"name": "DD-RSH-CAM supercell at one k-point, with the atoms held where r²SCAN left them after a search in PBEsol, and corrected for its size", "program": "VASP 6.6.1, with our DFT code for the band gap and the permittivities, and pydefect 0.10.1 for the correction", "known_error": "Seventeen donors' levels were 0.19 eV from measured ones on average, but the six deeper than 0.1 eV were 0.4 off and the worst 1.7."}, "notes": ["Charges from +1 to −1 were calculated, in a supercell of 48 atoms whose images lie 10.5 Å apart. There, at one mean-value k-point, away from Γ, VASP relaxed eight defect structures with PBEsol, and then, with r²SCAN, the best at each charge that the defect held. A relaxation stops, often at its first step in the second functional, once it is predicted to gain under 4 meV more in the first or 8 meV in the second, and that gain is counted. One that runs out of steps may have up to 50 meV left. The size correction (after Kumagai and Oba) uses a static permittivity of 23 to 26 by axis.", "Only the nearest neighbours are listed, so longer bonds may be left out.", "A shallow level's depth isn't the hybrid's own, since the model takes its mass and permittivity from the study in r²SCAN."], "caution": "Some of these results are doubtful; see the notes after them.", "values": {"host_band_gap_eV": 0.65, "stable_charges": [1, 0], "further_charges_may_be_stable": true, "transition_levels": [{"charges": "+1/0", "above_valence_band_eV": 0.65, "below_conduction_band_eV": 0.0, "kind": "shallow donor"}]}, "structure": {"cell": {"a": 6.054, "b": 6.111, "c": 6.025}, "sites": [["Pt", "4a", -0.0095, 0.2605, 0], ["Ge", "4a", 0.1177, 0.6253, 0.1212], ["Se", "4a", 0.1166, 0.1368, 0.3886]], "relaxed_in": "r²SCAN", "starting_structure": "a measured one from the Crystallography Open Database"}, "ground_state": {"method": "r²SCAN", "program": "our DFT code", "energy_above_hull_meV_per_atom": 0, "magnetic_order": "none"}, "notes_on_the_results": {"notes": ["VASP then ran DD-RSH-CAM on two of the defect's structures and on the perfect cell, with the atoms held. Those are the states that were stable in r²SCAN or might become so, and the hybrid hasn't tested any other charge. The valence-band top is the perfect cell's highest level, moved by r²SCAN's step from its k-point to the true top, and the gap of 0.6 eV is DD-RSH-CAM's by our DFT code. These values leave out spin–orbit coupling, which hardly changes the ground state's gap. DD-RSH-CAM's share of exact exchange falls from 100% at short range to 5% at long range, which is the inverse of the crystal's electronic permittivity, and is half way between at 0.4 Å. Where a band edge is made of d levels whose shell isn't full, DD-RSH-CAM's gap can be far too wide: by 1 to 3 eV in the monoxides from MnO to NiO (Liu et al., 2020, J. Phys.: Condens. Matter 32, 015502). In our tests it is 0.7 eV too wide in TiO₂, whose shell is empty, and in LiCoO₂, whose cobalt has no moment, it is 6.5 eV where HSE06 gives 4.2.", "As the Fermi level rises through the gap, the defect's charge goes from +1 to 0. (+1/0) is shallow: no deeper state of its electron was found, and a hydrogen-like model with a calculated band mass of 0.19 free-electron masses binds it by under 0.01 eV. No negative state was found to be stable in the gap.", "Counting from the valence-band top, the study from r²SCAN's energies, in HSE06's gap of 0.9 eV, has (+1/0) shallow, under 0.01 eV from the conduction-band bottom by a hydrogen-like model.", "At a charge of +1, it has 3 Pt at 2.62 to 2.67 Å and 1 Ge at 2.63 Å, where Se had 1 Ge at 2.47 Å and 3 Pt at 2.58 to 2.60 Å.", "In DD-RSH-CAM some of the charge is in a band at a charge of 0, so that state is left out.", "This method can miss carriers that trap themselves on low-spin Co in its oxides, so it may miss one on Pt here, and a shallow level may in truth be deep. At a charge of −1 the extra electrons spread widely from each of the search's usual starting structures that settled in PBEsol, whose conduction band lies too low. So four distorted starting structures were relaxed again at a k-point where that band lies 0.17 eV higher. None gave a settled structure with those electrons localised in the gap. A DX centre isn't ruled out.", "These further numbers aren't settled. A state at a charge of 0 isn't counted, since some of the charge is in a band. If it is counted, then by DD-RSH-CAM's own states, at +1 and 0, (+1/0) lies 0.26 eV inside the conduction band. The energy of so spread an electron depends on the cell. At its one k-point, the perfect crystal's lowest empty level lies 0.50 eV above the conduction-band bottom, and the electron gains up to 0.11 eV by exchange with itself.", "The remaining notes are on the crystal's structure and ground state.", "At its size, the gap in r²SCAN is typically 20 to 40% too narrow, by our tests, and can be under half the real one."]}, "run_times": {"this_property": ["Our DFT code, r²SCAN DFPT permittivity and Born charges with their ground state (12 atoms, 96 k-points, 8×8×8 k-mesh for the density and further k-points of its own for the field's response): 2.2 min on 16 vCPUs (AMD EPYC).", "Our DFT code, RPA@r²SCAN dielectric matrix at one q-point with its ground state (12 atoms, 2 k-points, 930 empty bands, 150 eV screening cutoff): 17 s on 16 vCPUs (AMD EPYC).", "Our DFT code, DD-RSH-CAM single point, 2 runs (12 atoms, 5×5×5 k-mesh): 4.4 to 5.4 min each on 16 vCPUs (AMD EPYC).", "Our DFT code, DD-RSH-CAM's screened stand-in single point with band energies (12 atoms, 5×5×5 k-mesh, bands at 6 k-points): 6.4 min on 16 vCPUs (AMD EPYC).", "Our DFT code, HSE06 single point with band energies (12 atoms, 5×5×5 k-mesh, bands at 6 k-points): 4.4 min on 16 vCPUs (AMD EPYC).", "Our DFT code, HSE06 single point (12 atoms, 5×5×5 k-mesh): 2.8 min on 16 vCPUs (AMD EPYC).", "Our DFT code, r²SCAN single point with band energies (12 atoms, 5×5×5 k-mesh, bands at 4 k-points): 18 s on 4 vCPUs (AMD EPYC).", "Our DFT code, r²SCAN DFPT Γ-point phonons, permittivity and Born charges with their ground state (12 atoms, 96 k-points, 8×8×8 k-mesh for the density and further k-points of its own for the field's response): 3.2 min on 16 vCPUs (AMD EPYC).", "pydefect, finite-size charge corrections, 8 runs: 2 to 3 s each on 4 vCPUs, summing to 18 s.", "Its runs, timed or not, include those on the perfect crystal, and the semilocal search for the defect's structures."]}}